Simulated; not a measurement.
{"material": "PtTeSe on WTeS", "family": "stacked monolayers of transition-metal dichalcogenides", "design": {"first": "WTeS", "second": "PtTeSe"}, "what": "The band offsets of one monolayer on another. The barrier for an electron is the second sheet's conduction edge less the first's, and for a hole the first's valence edge less the second's. Where a sheet's two faces are of different elements, the one named last faces the other sheet. A polar sheet's free structure may be given either way up. No sheet's stability was tested. Structures are Cartesian, in Å.", "method": "Each free sheet is relaxed in r²SCAN+rVV10 within its structure type, after a rough relaxation in PBEsol. Its band edges against the vacuum are HSE06's, with r²SCAN's shift by spin–orbit coupling. A slightly strained common cell, relaxed in r²SCAN+rVV10, adds the dipole that joining makes. It stands for a twisted or incommensurate stack, on which the spacing and binding depend. The sheets' mixing of states and screening of each other are left out, as are excitons, and an alloy is one ordered cell. All is in VASP, without spin polarisation.", "check_against_measurements": {"summary": "Five measured barriers for electrons, all between dichalcogenides of Mo, W or Pt, were missed by 0.07 eV on average, and the difference between two that share a sheet by 0.13 eV, against 0.29 for predicting no change. Three are differences of excitons' energies that neglect their binding, so are probably too small (Baranowski 2017, Catanzaro 2023, Zhao 2024), one is converted from a valence offset (Li 2021, with Goryca 2019's gaps), and the only one from tunnelling spectra was missed by 0.26 eV (Zhang 2025). No polar sheet, no sheet of Zr, Hf or Pd, and no gap or binding energy was checked.", "properties": {"barrier for electrons": {"bar": "missed, with only five measured junctions and four independent changes, where it asks for six of each (their error in a change was 0.13 eV, against 0.29 for predicting none)", "least_change_taken_as_resolved": "0.3 eV"}}, "failed": {"barrier for holes": "an error in a change of 1.12 eV, against a bar of 0.35 and 1.07 for predicting no change, mostly through three doubtful measurements among nine"}}, "caution": "Some of these results are doubtful; see the notes after them.", "first": {"name": "WTeS", "formula": "WTeS", "structure_type": "trigonal prisms, like MoS₂", "edges_against_the_facing_vacuum_eV": {"r2SCAN": {"valence": -5.868, "conduction": -4.512}, "HSE06": {"valence": -6.12, "conduction": -4.383}, "HSE06_with_spin_orbit_shift": {"valence": -6.078, "conduction": -4.428}}, "edges_in_this_cell's_zone": ["0.06 Å⁻¹ from Γ", "K"], "gap_eV": 1.649, "least_direct_gap_eV": 1.746, "vacuum_rise_from_far_to_facing_side_eV": 1.481, "before_relaxing": {"symbols": ["S", "W", "Te"], "cell": [[3.1702, 0.0, 0.0], [-1.5851, 2.745474, 0.0], [0.0, 0.0, 17.635568]], "positions": [[0.0, 1.830316, 7.0], [0.0, 0.0, 8.583144], [0.0, 1.830316, 10.635568]]}, "relaxed": {"symbols": ["S", "W", "Te"], "cell": [[3.349885, 0.0, 0.0], [-1.674943, 2.901086, 0.0], [0.0, 0.0, 17.371237]], "positions": [[-0.0, 1.934057, 7.0], [-0.0, 0.0, 8.476005], [-0.0, 1.934057, 10.371237]]}}, "second": {"name": "PtTeSe", "formula": "PtTeSe", "structure_type": "octahedra, like CdI₂", "edges_against_the_facing_vacuum_eV": {"r2SCAN": {"valence": -5.848, "conduction": -4.722}, "HSE06": {"valence": -5.997, "conduction": -4.565}, "HSE06_with_spin_orbit_shift": {"valence": -5.727, "conduction": -4.596}}, "edges_in_this_cell's_zone": ["Γ", "0.82 Å⁻¹ from Γ"], "gap_eV": 1.131, "least_direct_gap_eV": 1.656, "vacuum_rise_from_far_to_facing_side_eV": 0.883, "before_relaxing": {"symbols": ["Se", "Pt", "Te"], "cell": [[3.6608, 0.0, 0.0], [-1.8304, 3.170346, 0.0], [0.0, 0.0, 17.188142]], "positions": [[-0.0, 2.113564, 7.0], [0.0, 0.0, 8.444454], [1.8304, 1.056782, 10.188142]]}, "relaxed": {"symbols": ["Se", "Pt", "Te"], "cell": [[3.832608, 0.0, 0.0], [-1.916304, 3.319136, 0.0], [0.0, 0.0, 16.727501]], "positions": [[-0.0, 2.212757, 7.0], [-0.0, 0.0, 8.309944], [1.916304, 1.106379, 9.727501]]}}, "alignment": "type I, with both carriers lowest in PtTeSe", "barriers_from_first_into_second_eV": {"electron": -0.15, "hole": -0.368}, "stack": {"principal_strains": [[-0.0046, -0.0046], [0.0046, 0.0046]], "spacing_A": 3.347, "rigid_binding_meV_per_A2": 16.29, "rise_of_second_sheet_by_the_dipole_eV": 0.017, "before_relaxing": {"symbols": ["S", "W", "Te", "S", "W", "Te", "S", "W", "Te", "S", "W", "Te", "Se", "Pt", "Te", "Se", "Pt", "Te", "Se", "Pt", "Te"], "cell": [[6.669092, 0.0, 0.0], [-3.334546, 5.775603, 0.0], [0.0, 0.0, 23.437738]], "positions": [[0.0, 1.925201, 10.371237], [0.0, 0.0, 8.895232], [0.0, 1.925201, 7.0], [-1.667273, 4.813003, 10.371237], [-1.667273, 2.887802, 8.895232], [-1.667273, 4.813003, 7.0], [3.334546, 1.925201, 10.371237], [3.334546, 0.0, 8.895232], [3.334546, 1.925201, 7.0], [1.667273, 4.813003, 10.371237], [1.667273, 2.887802, 8.895232], [1.667273, 4.813003, 7.0], [1.421515, 2.095201, 13.710237], [0.31, 4.020402, 15.020181], [-0.801515, 2.095201, 16.437738], [4.756061, 0.17, 13.710237], [3.644546, 2.095201, 15.020181], [2.533031, 0.17, 16.437738], [-1.913031, 4.020403, 13.710237], [0.31, 0.17, 15.020181], [2.53303, 4.020402, 16.437738]]}, "relaxed": {"symbols": ["S", "W", "Te", "S", "W", "Te", "S", "W", "Te", "S", "W", "Te", "Se", "Pt", "Te", "Se", "Pt", "Te", "Se", "Pt", "Te"], "cell": [[6.669092, 0.0, 0.0], [-3.334546, 5.775603, 0.0], [0.0, 0.0, 23.442676]], "positions": [[-0.003715, 1.92544, 10.386002], [-0.000695, 0.000158, 8.902835], [-0.000211, 1.925015, 7.000903], [-1.665568, 4.817795, 10.377889], [-1.667716, 2.888363, 8.902995], [-1.667436, 4.81299, 7.0], [3.335765, 1.926164, 10.391366], [3.335513, 0.00063, 8.902542], [3.33452, 1.925068, 7.001132], [1.66798, 4.807386, 10.382889], [1.667088, 2.886374, 8.902845], [1.667209, 4.813126, 7.000523], [1.42642, 2.095868, 13.728806], [0.310204, 4.019728, 15.031365], [-0.800442, 2.095345, 16.441411], [4.754173, 0.176558, 13.730738], [3.644897, 2.095372, 15.035892], [2.532194, 0.168571, 16.442676], [-1.915498, 4.012951, 13.734929], [0.309993, 0.170615, 15.029905], [2.532601, 4.021714, 16.44226]]}}, "notes_on_the_results": {"warnings": ["One barrier is too near zero for this method to settle the type of alignment."]}, "run_times": ["r²SCAN+rVV10 relaxation of a free sheet in VASP, on 10×10 k-points (3 atoms): 247 s on 16 vCPUs (Intel Xeon).", "r²SCAN and HSE06 bands of a free sheet in VASP, on 18×18 k-points (3 atoms): 421 s on 16 vCPUs (AMD EPYC).", "r²SCAN bands of a free sheet with spin–orbit coupling in VASP, on 36×36 k-points (3 atoms): 406 s on 16 vCPUs (Intel Xeon).", "r²SCAN+rVV10 relaxation of a free sheet in VASP, on 8×8 k-points (3 atoms): 278 s on 16 vCPUs (AMD EPYC).", "r²SCAN and HSE06 bands of a free sheet in VASP, on 12×12 k-points (3 atoms): 87 s on 16 vCPUs (Intel Xeon).", "r²SCAN bands of a free sheet with spin–orbit coupling in VASP, on 24×24 k-points (3 atoms): 518 s on 16 vCPUs (AMD EPYC).", "r²SCAN+rVV10 search for the stack's spacing in VASP, on 3×3 k-points (21 atoms): 229 s on 16 vCPUs (AMD EPYC).", "r²SCAN+rVV10 relaxation of the stack in VASP, on 3×3 k-points (21 atoms): 470 s on 16 vCPUs (AMD EPYC).", "r²SCAN+rVV10 energy and dipole of the stack in VASP, on 3×3 k-points (21 atoms): 256 s on 16 vCPUs (AMD EPYC).", "r²SCAN+rVV10 energy and dipole of the stack's lower sheet in VASP, on 3×3 k-points (12 atoms): 215 s on 16 vCPUs (AMD EPYC).", "r²SCAN+rVV10 energy and dipole of the stack's upper sheet in VASP, on 3×3 k-points (9 atoms): 110 s on 16 vCPUs (AMD EPYC)."]}